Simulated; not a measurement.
{"formula": "SrGa2O4", "space_group": "P2_1/c", "property": "spin–orbit splittings at the band edges", "method": {"name": "r²SCAN with spin–orbit coupling", "program": "dft", "known_error": "In our tests on 11 semiconductors with no atom heavier than tellurium, r²SCAN's split-off energies were typically 5% under the measured ones (in Carrier and Wei, arXiv:cond-mat/0403409), while its gaps are usually too narrow, and its spin splittings have had only one test against measurement (Sakano et al., arXiv:1205.3005)."}, "notes": ["The bands, and so the gap, were made self-consistent with spin–orbit coupling, with no atom moved.", "The crystal has an inversion, which with time reversal keeps every level twofold, so no band's spins are split.", "The remaining notes are on the crystal's structure and ground state.", "The gap in r²SCAN is typically 20 to 30% too narrow, by our tests."], "values": {"r²SCAN_gap_without_the_coupling_eV": 3.85, "r²SCAN_gap_with_the_coupling_eV": 3.85, "valence_top_at": "Γ", "conduction_bottom_at": "Γ", "valence_spin_splitting_meV": 0, "valence_spin_splitting_coefficient_α_eV_Å": 0, "conduction_spin_splitting_meV": 0, "conduction_spin_splitting_coefficient_α_eV_Å": 0}, "measured": ["Measured on SrGa2O4 (phase not stated): optical gap 4.7 eV (optical absorption)."], "structure": {"cell": {"a": 8.387, "b": 8.99, "c": 10.687, "beta": 93.98}, "sites": [["Sr", "4e", 0.0041, 0.2119, 0.3692], ["Sr", "4e", 0.4639, 0.7374, 0.151], ["Ga", "4e", 0.1777, 0.0559, 0.1402], ["Ga", "4e", 0.2201, 0.5645, 0.3697], ["Ga", "4e", 0.2945, 0.1078, 0.6206], ["Ga", "4e", 0.3043, 0.5948, 0.8901], ["O", "4e", 0.0212, 0.0114, 0.8203], ["O", "4e", 0.1524, 0.2439, 0.076], ["O", "4e", 0.2173, 0.5647, 0.0419], ["O", "4e", 0.2261, 0.7495, 0.2926], ["O", "4e", 0.2594, 0.5859, 0.5395], ["O", "4e", 0.2829, 0.0792, 0.2983], ["O", "4e", 0.3516, 0.0585, 0.7859], ["O", "4e", 0.4903, 0.161, 0.5669]], "relaxed_in": "r²SCAN", "starting_structure": "a calculated one from the Materials Project"}, "ground_state": {"method": "r²SCAN", "program": "dft", "energy_above_hull_meV_per_atom": 0, "magnetic_order": "none"}, "notes_on_the_results": {"notes": ["Without the coupling, neither edge is a threefold level that lies clear of the other bands, so no split-off energy is given."]}, "run_times": {"this_property": ["r²SCAN+SOC single point with band energies (56 atoms, 12 k-points, with a search for the band edges over many further k-points): 67 s on 16 vCPUs (AMD EPYC)."]}}